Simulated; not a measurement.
{"formula": "Cu3Mo2O9", "space_group": "Pnma", "property": "phonon spectrum", "method": {"name": "harmonic phonons by finite displacements in r²SCAN", "program": "The DFT code for the forces and phonopy 4.13 for the interpolation, with our own scripts for the force constants and sums", "known_error": "In our tests of r²SCAN on magnetic insulators, mostly with a U, the highest optical frequency at Γ, without any longitudinal shift, was typically 1% from the measured one and at worst 35% (17 crystals), and the entropy, which lacks the spins' part, up to 22% too low (4)."}, "notes": ["The force constants are from frozen waves at 8 distinct wavevectors, on a superlattice that is at least 13 Å across.", "Its magnetic state has less symmetry than its space group, as has any distortion that comes with it, which can split modes, and where it makes two kinds of one named point, the softer is listed.", "The LO–TO splitting is from Born charges and ε∞ found by perturbation theory with PBEsol+U, on the crystal as relaxed in PBEsol+U, with a U of 7 eV on Cu and 4.38 eV on Mo, so the longitudinal modes and the highest frequency are less sure than the rest.", "The optical frequencies at Γ are without the shift of the longitudinal modes.", "The sums over the modes are given whether or not the crystal survives to each temperature, and leave out anharmonicity, thermal expansion and the spins' part.", "An instability between the calculated wavevectors could be missed, as could a weak one to a uniform strain.", "The Debye temperature is that of a Debye spectrum with the same mean frequency, and can lie far from the usual one, which rests on the sound waves.", "The dispersion's lines are in the reciprocal axes of the conventional cell, and run from Γ up to the wave that doubles the primitive cell. A point with * is interpolated, which is least sure for the lowest branches, and can make a real mode imaginary. At ζ = 0 the longitudinal modes have their shift for that direction. Only the lowest and the highest modes are listed, and … stands for the rest.", "Wavevectors q are in the reciprocal axes of the conventional cell.", "The remaining notes are on the crystal's structure and ground state.", "A real form can lie above another if it is made at high pressure or temperature. DFT can also misrank two forms, as r²SCAN puts rutile above anatase, and hcp Co above bcc.", "r²SCAN can choose the wrong magnetic order, or give one to a crystal that really has none."], "caution": "Some of these results are doubtful; see the notes after them.", "structure": {"cell": {"a": 7.777, "b": 6.835, "c": 14.597}, "sites": [["Cu", "4a", 0, 0, 0], ["Cu", "4c", 0.1561, 0.25, 0.1344], ["Cu", "4c", 0.3023, 0.25, 0.9327], ["Mo", "4c", 0.138, 0.25, 0.3813], ["Mo", "4c", 0.2493, 0.25, 0.6582], ["O", "4c", 0.0435, 0.25, 0.6069], ["O", "4c", 0.0932, 0.25, 0.0066], ["O", "4c", 0.1761, 0.25, 0.2624], ["O", "4c", 0.2232, 0.25, 0.7748], ["O", "4c", 0.4185, 0.25, 0.0976], ["O", "8d", 0.1279, 0.5373, 0.1231], ["O", "8d", 0.2312, 0.0358, 0.4309]], "relaxed_in": "r²SCAN", "starting_structure": "a measured one from the Crystallography Open Database"}, "values": {"has_imaginary_modes": null, "highest_frequency_cm-1": 998, "optical_frequencies_at_gamma_cm-1": [19, 34, 39, 50, 56, 66, 67, 70, 72, 72, 73, 74, 76, 83, 89, 90, 90, 90, 94, 96, 97, 102, 105, 107, 108, 110, 116, 124, 125, 125, 125, 130, 131, 132, 134, 134, 136, 141, 144, 146, 146, 146, 152, 155, 164, 166, 166, 169, 169, 170, 172, 174, 177, 187, 189, 189, 190, 200, 202, 202, 205, 214, 214, 217, 227, 240, 241, 244, 255, 257, 261, 267, 268, 276, 278, 284, 286, 288, 290, 292, 293, 300, 300, 300, 303, 303, 304, 308, 311, 312, 314, 314, 315, 317, 319, 321, 324, 324, 327, 328, 331, 331, 339, 343, 346, 347, 350, 350, 353, 358, 361, 363, 369, 371, 372, 372, 378, 380, 384, 402, 409, 462, 466, 495, 495, 502, 517, 519, 519, 631, 631, 693, 693, 727, 727, 746, 747, 783, 789, 791, 792, 805, 805, 813, 814, 831, 835, 836, 857, 866, 878, 888, 890, 891, 896, 926, 929, 948, 949, 950, 950, 955, 961, 964, 996], "highest_longitudinal_frequency_at_gamma_cm-1": 998, "frequencies_at_zone_boundary_cm-1": {"q = (0, 0, 1/2)": [23, 23, 30, 30, 33, 33, 45, 45, 68, 68, 73, 73, 75, 75, 76, 76, 84, 84, 84, 84, 97, 97, 101, 101, 105, 105, 109, 109, 110, 110, 118, 118, 125, 125, 134, 134, 134, 134, 136, 136, 142, 142, 146, 146, 154, 154, 157, 157, 158, 158, 172, 172, 174, 174, 177, 177, 189, 189, 190, 190, 200, 200, 202, 202, 216, 216, 222, 222, 240, 240, 249, 249, 262, 262, 267, 267, 277, 277, 284, 284, 290, 290, 294, 294, 298, 298, 300, 300, 306, 306, 307, 307, 311, 311, 315, 315, 320, 320, 321, 321, 328, 328, 330, 330, 335, 335, 341, 341, 349, 349, 355, 355, 359, 359, 367, 367, 371, 371, 378, 378, 380, 380, 408, 408, 464, 464, 495, 495, 517, 517, 519, 519, 631, 631, 693, 693, 727, 727, 746, 746, 786, 786, 792, 792, 805, 805, 813, 813, 831, 831, 851, 851, 870, 870, 891, 891, 902, 902, 930, 930, 949, 949, 951, 951, 963, 963, 996, 996], "q = (0, 1/2, 0)": [27, 27, 57, 57, 62, 62, 65, 65, 70, 70, 73, 73, 79, 79, 91, 91, 94, 94, 98, 98, 100, 100, 110, 110, 113, 113, 118, 118, 119, 119, 122, 122, 129, 129, 133, 133, 134, 134, 142, 142, 143, 143, 150, 150, 151, 151, 162, 162, 171, 171, 176, 176, 183, 183, 183, 183, 204, 204, 209, 209, 210, 210, 214, 214, 219, 219, 220, 220, 230, 230, 233, 233, 236, 236, 241, 241, 250, 250, 257, 257, 281, 281, 284, 284, 292, 292, 295, 295, 299, 299, 306, 306, 307, 307, 313, 313, 314, 314, 316, 316, 318, 318, 325, 325, 338, 338, 340, 340, 342, 342, 350, 350, 369, 369, 369, 369, 392, 392, 394, 394, 415, 415, 417, 417, 479, 479, 479, 479, 497, 497, 498, 498, 675, 675, 675, 675, 741, 741, 757, 757, 783, 783, 788, 788, 808, 808, 829, 829, 833, 833, 863, 863, 872, 872, 892, 892, 892, 892, 930, 930, 949, 949, 951, 951, 960, 960, 963, 963], "q = (1/2, 0, 0)": [29, 29, 50, 50, 51, 51, 57, 57, 61, 61, 70, 70, 75, 75, 75, 75, 82, 82, 84, 84, 92, 92, 95, 95, 102, 102, 105, 105, 114, 114, 118, 118, 121, 121, 129, 129, 130, 130, 132, 132, 137, 137, 144, 144, 154, 154, 160, 160, 169, 169, 170, 170, 174, 174, 181, 181, 187, 187, 188, 188, 200, 200, 202, 202, 225, 225, 227, 227, 238, 238, 247, 247, 251, 251, 272, 272, 279, 279, 285, 285, 291, 291, 294, 294, 298, 298, 299, 299, 305, 305, 313, 313, 316, 316, 319, 319, 324, 324, 325, 325, 326, 326, 331, 331, 336, 336, 337, 337, 342, 342, 352, 352, 357, 357, 359, 359, 374, 374, 378, 378, 381, 381, 405, 405, 470, 470, 498, 498, 505, 505, 530, 530, 631, 631, 694, 694, 728, 728, 746, 746, 787, 787, 791, 791, 806, 806, 812, 812, 831, 831, 850, 850, 879, 879, 887, 887, 914, 914, 923, 923, 950, 950, 951, 951, 959, 959, 983, 983], "q = (0, 1/2, 1/2)": [31, 31, 54, 54, 63, 63, 64, 64, 65, 65, 73, 73, 85, 85, 87, 87, 93, 93, 100, 100, 107, 107, 110, 110, 115, 115, 115, 115, 121, 121, 123, 123, 127, 127, 130, 130, 135, 135, 139, 139, 142, 142, 150, 150, 153, 153, 164, 164, 168, 168, 177, 177, 183, 183, 185, 185, 203, 203, 208, 208, 209, 209, 215, 215, 219, 219, 221, 221, 227, 227, 232, 232, 236, 236, 242, 242, 249, 249, 258, 258, 283, 283, 288, 288, 292, 292, 292, 292, 297, 297, 300, 300, 309, 309, 312, 312, 317, 317, 319, 319, 322, 322, 323, 323, 336, 336, 341, 341, 343, 343, 348, 348, 366, 366, 371, 371, 392, 392, 394, 394, 415, 415, 416, 416, 479, 479, 479, 479, 497, 497, 498, 498, 674, 674, 676, 676, 741, 741, 758, 758, 783, 783, 785, 785, 810, 810, 830, 830, 837, 837, 852, 852, 869, 869, 888, 888, 903, 903, 929, 929, 950, 950, 954, 954, 957, 957, 962, 962], "q = (1/2, 0, 1/2)": [39, 39, 46, 46, 49, 49, 59, 59, 65, 65, 65, 65, 72, 72, 76, 76, 86, 86, 87, 87, 91, 91, 95, 95, 102, 102, 105, 105, 111, 111, 118, 118, 123, 123, 129, 129, 130, 130, 133, 133, 138, 138, 139, 139, 155, 155, 157, 157, 169, 169, 173, 173, 174, 174, 180, 180, 189, 189, 193, 193, 195, 195, 201, 201, 224, 224, 227, 227, 239, 239, 250, 250, 250, 250, 273, 273, 279, 279, 284, 284, 294, 294, 296, 296, 296, 296, 298, 298, 305, 305, 308, 308, 314, 314, 315, 315, 327, 327, 327, 327, 330, 330, 331, 331, 335, 335, 339, 339, 340, 340, 352, 352, 356, 356, 361, 361, 376, 376, 377, 377, 380, 380, 405, 405, 471, 471, 500, 500, 502, 502, 530, 530, 631, 631, 694, 694, 728, 728, 746, 746, 786, 786, 791, 791, 806, 806, 812, 812, 832, 832, 849, 849, 882, 882, 884, 884, 914, 914, 921, 921, 950, 950, 952, 952, 961, 961, 982, 982], "q = (1/2, 1/2, 1/2)": [51, 51, 52, 52, 64, 64, 64, 64, 80, 80, 80, 80, 84, 84, 84, 84, 95, 95, 95, 95, 103, 103, 104, 104, 112, 112, 112, 112, 120, 120, 120, 120, 128, 128, 129, 129, 137, 137, 137, 137, 152, 152, 152, 152, 156, 156, 157, 157, 176, 176, 176, 176, 185, 185, 185, 185, 195, 195, 195, 195, 211, 211, 211, 211, 220, 220, 220, 220, 232, 232, 235, 235, 239, 239, 240, 240, 250, 250, 250, 250, 286, 286, 286, 286, 293, 293, 294, 294, 304, 304, 304, 304, 310, 310, 310, 310, 315, 315, 316, 316, 324, 324, 324, 324, 341, 341, 341, 341, 350, 350, 350, 350, 368, 368, 368, 368, 391, 391, 391, 391, 414, 414, 414, 414, 480, 480, 480, 480, 500, 500, 500, 500, 675, 675, 676, 676, 741, 741, 741, 741, 774, 774, 775, 775, 818, 818, 819, 819, 843, 843, 844, 844, 885, 885, 885, 885, 918, 918, 918, 918, 952, 952, 952, 952, 962, 962, 962, 962], "q = (1/2, 1/2, 0)": [52, 52, 52, 52, 65, 65, 65, 65, 81, 81, 81, 81, 82, 82, 82, 82, 95, 95, 95, 95, 103, 103, 103, 103, 110, 110, 110, 110, 124, 124, 124, 124, 128, 128, 128, 128, 134, 134, 134, 134, 154, 154, 154, 154, 156, 156, 156, 156, 176, 176, 176, 176, 186, 186, 186, 186, 195, 195, 195, 195, 210, 210, 210, 210, 221, 221, 221, 221, 233, 233, 233, 233, 239, 239, 239, 239, 251, 251, 251, 251, 286, 286, 286, 286, 292, 292, 292, 292, 303, 303, 303, 303, 312, 312, 312, 312, 318, 318, 318, 318, 322, 322, 322, 322, 341, 341, 341, 341, 350, 350, 350, 350, 368, 368, 368, 368, 391, 391, 391, 391, 414, 414, 414, 414, 480, 480, 480, 480, 500, 500, 500, 500, 676, 676, 676, 676, 741, 741, 741, 741, 775, 775, 775, 775, 818, 818, 818, 818, 845, 845, 845, 845, 884, 884, 884, 884, 918, 918, 918, 918, 951, 951, 951, 951, 963, 963, 963, 963]}, "dispersion_cm-1": {"(ζ, 0, 0)": {"ζ = 0": [0, 0, 0, 19, 34, 39, 50, 56, 66, 67, 70, 72, 72, 74, 76, 77, 83, "…", 951, 955, 961, 981, 996], "ζ = 1/4*": [19, 27, 32, 32, 42, 51, 52, 56, 63, 64, 66, 67, 72, 77, 78, "…", 951, 956, 961, 981, 991], "ζ = 1/2": [29, 29, 50, 50, 51, 51, 57, 57, 61, 61, 71, 71, 75, 75, 75, 75, 82, 82, 84, 84, 92, 92, 95, 95, 102, 102, 105, 105, 114, 114, "…", 923, 923, 950, 950, 951, 951, 959, 959, 983, 983]}, "(0, ζ, 0)": {"ζ = 0": [0, 0, 0, 19, 34, 39, 50, 56, 66, 67, 70, 72, 72, 73, 74, 76, 83, "…", 950, 955, 961, 964, 996], "ζ = 1/4*": [21, 28, 30, 36, 47, 57, 62, 64, 66, 69, 70, 71, 78, 83, 84, "…", 950, 955, 961, 964, 981], "ζ = 1/2": [27, 27, 57, 57, 62, 62, 65, 65, 70, 70, 73, 73, 79, 79, 91, 91, 94, 94, 98, 98, 100, 100, 110, 110, 113, 113, 118, 118, 119, 119, "…", 930, 930, 949, 949, 951, 951, 960, 960, 963, 963]}, "(0, 0, ζ)": {"ζ = 0": [0, 0, 0, 19, 38, 44, 50, 56, 66, 67, 70, 72, 73, 73, 74, 76, 83, "…", 952, 961, 964, 996, 998], "ζ = 1/4*": [12, 15, 23, 24, 33, 41, 43, 61, 62, 69, 70, 71, 73, 74, 76, "…", 952, 962, 964, 995, 997], "ζ = 1/2": [23, 23, 30, 30, 33, 33, 45, 45, 68, 68, 73, 73, 75, 75, 76, 76, 84, 84, 84, 84, 97, 97, 101, 101, 105, 105, 109, 109, 110, 110, "…", 930, 930, 949, 949, 951, 951, 963, 963, 996, 996]}}, "density_of_states": {"bin_width_cm-1": 50, "percent_of_modes": [2, 11, 13, 10, 8, 9, 13, 6, 2, 3, 2, 0, 1, 2, 2, 3, 4, 3, 3, 4]}, "mean_frequency_cm-1": 362, "mean_frequency_by_element_cm-1": {"Cu": 200, "Mo": 295, "O": 431}, "debye_temperature_of_the_mean_frequency_K": 694, "widest_gap_cm-1": 90, "branch_groups": [{"branches": 124, "range_cm-1": [0, 419], "kinetic_energy_percent": {"O": 57, "Cu": 28, "Mo": 16}}, {"branches": 8, "range_cm-1": [462, 541], "kinetic_energy_percent": {"O": 85, "Cu": 13}}, {"branches": 8, "range_cm-1": [631, 761], "kinetic_energy_percent": {"O": 85, "Mo": 11}}, {"branches": 20, "range_cm-1": [774, 932], "kinetic_energy_percent": {"O": 85, "Mo": 15}}, {"branches": 8, "range_cm-1": [948, 998], "kinetic_energy_percent": {"O": 92}}], "zero_point_energy_meV_per_atom": 67.3, "vibrational_free_energy_meV_per_atom": {"50 K": 67, "100 K": 65, "200 K": 53, "298 K": 33, "600 K": -62, "1000 K": -244}, "vibrational_entropy_J_per_K_mol_atoms": {"50 K": 2.2, "100 K": 6.9, "200 K": 15.6, "298 K": 22.6, "600 K": 37.3, "1000 K": 49.4}, "isochoric_heat_capacity_J_per_K_mol_atoms": {"50 K": 4.2, "100 K": 9.5, "200 K": 15.7, "298 K": 18.9, "600 K": 22.8, "1000 K": 24.1}, "isochoric_specific_heat_at_298_K_J_per_g_K": 0.504, "mean_on_site_force_constant_N_per_m": {"Cu": 200, "Mo": 931, "O": 253}, "rms_displacement_along_one_axis_at_298_K_Å": null, "rms_displacement_along_one_axis_at_0_K_Å": null, "rms_displacement_by_axis_at_298_K_Å": null}, "ground_state": {"method": "r²SCAN", "program": "dft", "energy_above_hull_meV_per_atom": 10, "magnetic_order": "antiferromagnetic"}, "notes_on_the_results": {"notes": ["The zone's boundary is listed only where a wave doubles the cell. The softest mode there has 37% of its kinetic energy on Cu, 36% on Mo and 27% on O, and moves the atoms mostly along a.", "A mode at Γ or on the zone's boundary is too soft, beside the calculation's noise, to be sure of its frequency or that it's real, so the displacements are unsettled and may be far off, and the sums at 50 to 200 K are less sure than the rest.", "The forces are those of its calculated antiferromagnetic order at 0 K.", "The remaining notes are on the crystal's structure and ground state.", "Another structure of this formula, one from the Materials Project in space group P-1, lies 7 meV per atom below the crystal.", "In its magnetic order, a distortion shifts atoms by up to 0.01 Å, which is averaged out in the structure that is given.", "Without a U, the gap in r²SCAN of a compound with moments on an open d shell can be several times too narrow."]}, "run_times": {"this_property": ["r²SCAN single point, 382 runs (spin-polarised): from 55 s (56 atoms, 32 k-points) to 4.2 min (112 atoms, 16 k-points) on 16 vCPUs, summing to 18 h.", "PBEsol+U single point, 3 runs (56 atoms, spin-polarised): from 31 s (18 k-points) to 76 s (48 k-points) on 16 vCPUs (AMD EPYC), summing to 2.4 min.", "PBEsol+U search for the lowest filling of the orbitals (56 atoms, 4 k-points, spin-polarised, light settings): 2.9 min on 4 vCPUs (AMD EPYC).", "PBEsol+U relaxation (56 atoms, 18 k-points, spin-polarised, 7 steps): 1.9 min on 16 vCPUs (AMD EPYC).", "PBEsol+U single point with band energies, 2 runs (56 atoms, 48 k-points, spin-polarised): 70 s (bands at 10 k-points) and 2.7 min (bands at 28 k-points) on 16 vCPUs (AMD EPYC).", "PBEsol+U DFPT permittivity and Born charges with their ground state (56 atoms, 24 k-points, further k-points of its own for the field's response, spin-polarised): 3.8 min on 16 vCPUs (AMD EPYC).", "phonopy, phonon spectrum and thermal properties from given force constants (56 atoms): 13 s on 4 vCPUs (AMD EPYC).", "phonopy, phonon density of states from given force constants (56 atoms): 4 s on 4 vCPUs (AMD EPYC).", "phonopy, phonon dispersion from given force constants (56 atoms): 3 s on 4 vCPUs (AMD EPYC).", "Together these used 286 vCPU-hours."]}}